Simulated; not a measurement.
{"formula": "SnGeTe2", "space_group": "Pm", "property": "infrared spectrum", "method": {"name": "r²SCAN+rVV10, from the harmonic vibrations at Γ and the Born charges, with the response to a field in r²SCAN", "program": "dft", "known_error": "In our tests of r²SCAN on 200 measured infrared and Raman lines of 41 crystals, half of the frequencies were within 1.6% and nine in ten within 7%, soft ones worst, but no intensity was compared with a measurement."}, "notes": ["By symmetry, the optical modes are 6A′ + 3A″, seen in both Raman and infrared spectra.", "The lines are at their harmonic, transverse frequencies. Stability away from Γ wasn't calculated. Intensities are areas, averaged over directions and for a mole of the formula as it's written. A relative one has the largest as 100. Brackets give the direction of the field that is absorbed. Only the main shares of the kinetic energy are given. A line with no motion named may still stretch bonds.", "The remaining notes are on the crystal's structure and ground state.", "With spin–orbit coupling a gap in r²SCAN+rVV10 is usually too narrow, so it needn't be nearer the real one than the gap without."], "caution": "Some of these results are doubtful; see the notes after them.", "structure": {"cell": {"a": 4.478, "b": 4.32, "c": 6.234, "beta": 92.43}, "sites": [["Sn", "1a", 0, 0, 0], ["Ge", "1b", 0.4589, 0.5, 0.5198], ["Te", "1a", 0.0429, 0, 0.4858], ["Te", "1b", 0.5253, 0.5, 0.9706]], "relaxed_in": "r²SCAN+rVV10", "starting_structure": "an ordered model of a disordered alloy, made by putting other elements into a structure from the Materials Project or the Crystallography Open Database and relaxing it with the learned potential PET-OMat"}, "values": {"infrared_active_lines": 9, "strongest_line_cm-1": null}, "ground_state": {"method": "r²SCAN+rVV10", "program": "dft", "energy_above_hull_meV_per_atom": 34, "magnetic_order": "none"}, "notes_on_the_results": {"notes": ["In r²SCAN+rVV10 the least direct gap is only 0.14 eV, which is too small for us to rely on the response to a field. So the spectrum's numbers are only as calculated, and none but the number of lines counts as a value.", "The second strongest line, at 80 cm⁻¹, is 95% as strong as the strongest, so a small error could make them change places.", "The Born charges, as means over directions and each element's atoms, are 6.22 for Sn, 3.71 for Ge and −4.97 for Te.", "The highest longitudinal wave lies at 150 cm⁻¹.", "Spin–orbit coupling closes the gap in r²SCAN+rVV10, so these values, which leave it out, may be far off.", "The remaining notes are on the crystal's structure and ground state.", "In r²SCAN+rVV10, a gap as narrow as this crystal's is often half the real one, or less."]}, "run_times": {"this_property": ["r²SCAN+rVV10 finite-difference Γ-point phonons with their ground state (4 atoms, 336 k-points): 51 s on 16 vCPUs (AMD EPYC).", "r²SCAN DFPT permittivity and Born charges with their ground state (4 atoms, 336 k-points, 1,560-point k-mesh for the density and further k-points of its own for the field's response): 3.2 min on 16 vCPUs (AMD EPYC).", "Together these used 64 vCPU-minutes."]}}